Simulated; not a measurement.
{"formula": "HgCdTe2", "space_group": "P-4m2", "property": "point defect", "of": {"defect": "Te on Cd's site"}, "method": {"name": "HSE06 supercell at one k-point, with the atoms held where r²SCAN+rVV10 left them after a search in PBEsol, and corrected for its size", "program": "VASP 6.6.1, with our DFT code for the band gap and the permittivities, and pydefect 0.10.1 for the correction", "known_error": "This sort of defect wasn't checked systematically, but donors' levels deeper than 0.1 eV were 0.3 eV from measured ones on average, and anion vacancies' 0.5 eV."}, "notes": ["The remaining notes are on the crystal's structure and ground state.", "The ground state's two gaps alone don't show whether spin–orbit coupling has inverted the bands.", "With spin–orbit coupling a gap in r²SCAN+rVV10 is usually too narrow, unless the bands are inverted, so it needn't be nearer the real one than the gap without."], "caution": "Some of these results are doubtful; see the notes after them.", "values": {"host_band_gap_eV": 0.72, "stable_charges": [2, 1, 0], "further_charges_may_be_stable": true, "transition_levels": [{"charges": "+2/+1", "above_valence_band_eV": 0.22, "below_conduction_band_eV": 0.5}, {"charges": "+1/0", "above_valence_band_eV": 0.32, "below_conduction_band_eV": 0.4}]}, "structure": {"cell": {"a": 4.615, "c": 6.511}, "sites": [["Hg", "1a", 0, 0, 0], ["Cd", "1c", 0.5, 0.5, 0.5], ["Te", "2g", 0, 0.5, 0.2511]], "relaxed_in": "r²SCAN+rVV10", "starting_structure": "an ordered model of a disordered alloy, made by putting other elements into a structure from the Materials Project or the Crystallography Open Database and relaxing it with the learned potential PET-OMat"}, "ground_state": {"method": "r²SCAN+rVV10", "program": "our DFT code", "energy_above_hull_meV_per_atom": 5, "magnetic_order": "none"}, "notes_on_the_results": {"notes": ["Charges from +4 to 0 were calculated, in a supercell of 48 atoms whose images lie 12.2 Å apart. There, at one mean-value k-point, away from Γ, VASP relaxed 15 defect structures with PBEsol, and then, with r²SCAN+rVV10, the best at each charge that the defect held. A relaxation stops, often at its first step in the second functional, once it is predicted to gain under 4 meV more in the first or 8 meV in the second, and that gain is counted. One that runs out of steps may have up to 50 meV left. The size correction (after Kumagai and Oba) uses a static permittivity of 15.3 to 17.5 by axis. Across a direct gap of only 0.34 eV that permittivity may be too large, and so the correction too small.", "VASP then ran HSE06 on three of the defect's structures and on the perfect cell, with the atoms held. Those are the states that were stable in r²SCAN or might become so, and the hybrid hasn't tested any other charge. The valence-band top is the perfect cell's highest level, moved by r²SCAN's step from its k-point to the true top, and the gap of 0.7 eV is HSE06's by our DFT code. These values leave out spin–orbit coupling, which narrows the ground state's gap by 0.24 eV.", "As the Fermi level rises through the gap, the defect's charge goes from +2 to +1, then 0. (+2/+1) lies 0.22 eV above the valence-band top and 0.50 eV below the conduction-band bottom. (+1/0) lies 0.32 eV above the valence-band top and 0.40 eV below the conduction-band bottom. No negative state was found to be stable in the gap.", "Counting from the valence-band top, the study from r²SCAN+rVV10's energies, in the same gap, has (+2/+1) at 0.13 eV; (+1/0) at 0.30 eV.", "At a charge of +2, it has 4 Te at 2.92 to 2.98 Å, where Cd had 4 Te at 2.82 Å. At a charge of +1, with one unpaired electron and 83% of the atoms' spin on two Te, it has 4 Te at 2.92 to 3.38 Å, where Cd had 4 Te at 2.82 Å, and lies 0.7 Å off the site. At a charge of 0, it has 3 Te at 2.94 Å, where Cd had 4 Te at 2.82 Å, and lies 1.1 Å off the site.", "No run was made at a negative charge, since the search stops where PBEsol shows no level of the defect's own for more electrons, so such a state isn't ruled out. That near the valence-band top, and at so high a charge, (+2/+1) may not lie in the gap at all, given the error of the correction for the cell's size. Not every starting structure settled in the search for a distortion that traps an electron at a charge of +2, so a lower state at a charge of +1 may have been missed.", "Places off the site weren't searched at a charge of +4, and so small an ion may lie lower at one. Only the nearest neighbours are listed, so longer bonds may be left out.", "The charge +1 is stable by only 0.05 eV, which is within this method's error, so it may not be stable at all.", "Another form of this crystal is 1 meV per atom lower, so this one may be unstable to a distortion that this supercell can't hold.", "The remaining notes are on the crystal's structure and ground state.", "In r²SCAN+rVV10, a gap as narrow as this crystal's is often half the real one, or less."]}, "run_times": {"this_property": ["Our DFT code, r²SCAN single point, 2 runs (4 atoms): 6 s (64 k-points) and 9 s (256 k-points) on 4 vCPUs (AMD EPYC).", "Our DFT code, r²SCAN single point with band energies, 4 runs (4 atoms): from 7 s (150 k-points, bands at 3 k-points) to 12 s (150 k-points, bands at 90 k-points) on 4 vCPUs (AMD EPYC), summing to 34 s.", "Our DFT code, HSE06 single point (4 atoms, 108 k-points): 16 s on 16 vCPUs (AMD EPYC).", "Our DFT code, r²SCAN DFPT Γ-point phonons, permittivity and Born charges with their ground state (4 atoms, 256 k-points, 1,372-point k-mesh for the density and further k-points of its own for the field's response): 25 s on 16 vCPUs (AMD EPYC).", "pydefect, finite-size charge corrections, 22 runs: 2 to 4 s each on 4 vCPUs (AMD EPYC), summing to 57 s.", "Its runs, timed or not, include those on the perfect crystal, and the semilocal search for the defect's structures."]}}